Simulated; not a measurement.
{"formula": "GdFeO3", "space_group": "Pnma", "property": "how the gap and the moments change with volume and pressure", "method": {"name": "a calculation under pressure, starting from the crystal as relaxed in rVV10", "program": "VASP 6.6.1", "run_in": "rVV10", "as_run": ["VASP calculated the response to pressure, in rVV10."], "in_general": "The crystal is held at 2% less and more volume, or 1% if its gap is narrow, with its shape and atoms relaxed, in the ground state's own method and magnetic order. The gap is that method's own, and not a hybrid's. No slope counts where the two sides differ widely, as when another band edge or spin state takes over. Our DFT code, VASP or ABINIT gives each cell's forces, stress, moments and levels. Our own scripts choose the cells, relax their atoms outside our DFT code, correct VASP's stress for its cutoff and take differences."}, "notes": ["These calculations were built for searches that have targets. A number that is said to meet or count for no target, or not to be judged, is one that we don't rely on."], "caution": "Some of these results are doubtful; see the notes after them.", "structure": {"cell": {"a": 5.711, "b": 7.699, "c": 5.374}, "sites": [["Gd", "4c", 0.0683, 0.25, 0.4826], ["Fe", "4a", 0, 0, 0], ["O", "4c", 0.465, 0.25, 0.605], ["O", "8d", 0.1959, 0.5538, 0.6946]], "relaxed_in": "rVV10", "starting_structure": "a measured one from the Crystallography Open Database"}, "values": {"gap's_slope_with_the_logarithm_of_the_volume_in_eV": null, "gap's_slope_with_pressure_in_meV_per_GPa": null, "least_direct_gap's_slope_with_the_logarithm_of_the_volume_in_eV": null, "growth_of_the_moments_for_1%_more_volume_in_%": 0.15, "bulk_modulus_under_hydrostatic_pressure_in_GPa": 168}, "notes_on_the_results": {"notes": ["VASP calculated the response to pressure, in rVV10.", "Under pressure: with 2% less and more volume (steps of 0.02 in ln V), and the shape and atoms relaxed, in the same magnetic order, the pressure changes by +3.50 and −3.21 GPa, which is a bulk modulus of 168 GPa. Each 1% of volume changes a by 0.29%, b by 0.36% and c by 0.34%.", "The rVV10 gap changes by −54 meV when squeezed and by +41 meV when stretched. Those make no single slope. The squeezed side alone gives a dE/d ln V of 2.68 eV and the stretched side 2.06, and neither counts for a target.", "The least direct gap changes by −54 meV when squeezed and by +41 meV when stretched. Those make no single slope. The squeezed side alone gives a dE/d ln V of 2.68 eV and the stretched side 2.06, and neither counts for a target.", "The integral of the spin density's size, which is 2.18 μB per atom, changes by −0.32% when squeezed and by +0.28% when stretched, so d ln m/d ln V is 0.15."]}, "run_times": {"this_calculation": ["The learned potential PET-OMat, finite-difference Hessian to precondition DFT's relaxation, 8 runs (20 atoms): 9 to 15 s each on 4 vCPUs (AMD EPYC), summing to 86 s.", "VASP, rVV10 relaxation in a fixed cell, 8 runs (20 atoms, 180 k-points, spin-polarised): from 14 min (2 steps) to 29 min (4 steps) on 32 vCPUs, summing to 2.7 h.", "VASP, rVV10 single point with band energies, 3 runs (20 atoms, 180 k-points, spin-polarised): from 21 min (bands at 76 k-points) to 33 min (bands at 58 k-points) on 32 vCPUs, summing to 82 min.", "Together these used 130 vCPU-hours."]}}